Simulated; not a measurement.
{"formula": "Sb2O3", "space_group": "Pccn", "property": "point defect", "of": {"defect": "Mg on Sb's site"}, "method": {"name": "HSE06 supercell at one k-point, with the atoms held where r²SCAN left them after a search in PBEsol, and corrected for its size", "program": "VASP 6.6.1, with our DFT code for the band gap and the permittivities, and pydefect 0.10.1 for the correction", "known_error": "Only two deep acceptors' levels were checked, which were 0.06 and 0.13 eV deeper than measured; it binds localised holes less deeply than our study in r²SCAN, by up to 2 eV in the widest gaps."}, "notes": ["Only the nearest neighbours are listed, so longer bonds may be left out.", "The remaining notes are on the crystal's structure and ground state.", "The gap in r²SCAN is typically 20 to 30% too narrow, by our tests."], "caution": "Some of these results are doubtful; see the notes after them.", "structure": {"cell": {"a": 5.029, "b": 12.519, "c": 5.438}, "sites": [["Sb", "8e", 0.0465, 0.1274, 0.1786], ["O", "4c", 0.25, 0.25, 0.0247], ["O", "8e", 0.152, 0.0592, 0.8567]], "relaxed_in": "r²SCAN", "starting_structure": "a measured one from the Crystallography Open Database"}, "values": {"host_band_gap_eV": 3.19, "stable_charges": [0, -1], "further_charges_may_be_stable": true, "transition_levels": [{"charges": "0/-1", "above_valence_band_eV": null, "below_conduction_band_eV": null}]}, "ground_state": {"method": "r²SCAN", "program": "our DFT code", "energy_above_hull_meV_per_atom": 0, "magnetic_order": "none"}, "notes_on_the_results": {"notes": ["Charges from +1 to −1 were calculated, in a supercell of 80 atoms whose images lie 10.9 Å apart. There, at one mean-value k-point, away from Γ, VASP relaxed nine defect structures with PBEsol, and then, with r²SCAN, the best at each charge that the defect held. A relaxation stops, often at its first step in the second functional, once it is predicted to gain under 4 meV more in the first or 8 meV in the second, and that gain is counted. One that runs out of steps may have up to 50 meV left. The size correction (after Kumagai and Oba) uses a static permittivity taken as 13 to over 200 by axis. In our DFT code's perturbation theory with r²SCAN a polar vibration is too near zero in frequency to fix the permittivity, and that vibration is taken as real and very soft.", "VASP then ran HSE06 on two of the defect's structures and on the perfect cell, with the atoms held. Those are the states that were stable in r²SCAN or might become so, and the hybrid hasn't tested any other charge. The valence-band top is the perfect cell's highest level, moved by r²SCAN's step from its k-point to the true top, and the gap of 3.2 eV is HSE06's by our DFT code. These values leave out spin–orbit coupling, which hardly changes the ground state's gap.", "As the Fermi level rises through the gap, the defect's charge goes from 0 to −1. (0/−1) isn't settled: at a charge of 0, the study in r²SCAN, with self-interaction taken out, traps its hole, and the hybrid binds it less than that study does, and by under 0.6 eV if at all, on a structure from that study. It isn't known whether the defect can turn positive.", "Counting from the valence-band top, the study from r²SCAN's energies, in the same gap, has (0/−1) at 0.38 eV. That study's energy at a charge of 0 isn't plain r²SCAN's, whose self-interaction tends to spread a carrier. The trapped hole's energy is taken from its orbital, as calculated in the same structure without that carrier.", "At a charge of −1, it has 4 O at 1.95 to 2.14 Å, where Sb had 3 O at 1.99 to 2.03 Å, and lies 0.4 Å off the site.", "With self-interaction taken out, the study in r²SCAN traps a hole 0.38 eV from the valence-band top, at a charge of 0. Methods can differ by half an eV or more on such a carrier, even on one structure.", "These further numbers aren't settled. A state at a charge of 0 isn't counted, since a carrier is bound less than in r²SCAN with its self-interaction taken out. If it is counted, then by HSE06's own states, at 0 and −1, (0/−1) lies 0.10 eV above the valence-band top. The energy of so spread a hole depends on the cell. At its one k-point, the perfect crystal's highest filled level lies 0.15 eV below the valence-band top, and the hole gains up to 0.10 eV by exchange with itself.", "No starting structure put a second hole into the first one's distortion, so a state with two may lie lower than any here, which would deepen its level or add one.", "HSE06 often makes so wide a gap too narrow, by a few tenths of an eV or, in the widest, by over 2 eV, so levels may lie further from one edge or both than is given, and one just inside the true gap may be missed.", "Another form of this crystal is 2 meV per atom lower, so this one may be unstable to a distortion that this supercell can't hold."]}, "run_times": {"this_property": ["Our DFT code, r²SCAN single point, 2 runs (20 atoms): 15 s (36 k-points) and 28 s (120 k-points) on 4 vCPUs (AMD EPYC).", "Our DFT code, HSE06 single point (20 atoms, 36 k-points): 77 s on 16 vCPUs (AMD EPYC).", "Our DFT code, r²SCAN single point with band energies (20 atoms, 64 k-points, bands at 4 k-points): 23 s on 4 vCPUs (AMD EPYC).", "Our DFT code, r²SCAN DFPT Γ-point phonons, permittivity and Born charges with their ground state (20 atoms, 48 k-points, further k-points of its own for the field's response): 67 s on 16 vCPUs (AMD EPYC).", "Our DFT code, r²SCAN DFPT Γ-point phonons with their ground state (20 atoms, 160 k-points): 1.9 min on 16 vCPUs (AMD EPYC).", "pydefect, finite-size charge corrections, 19 runs: 2 to 5 s each on 4 vCPUs, summing to 58 s.", "Its runs, timed or not, include those on the perfect crystal, and the semilocal search for the defect's structures."]}}